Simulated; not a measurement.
{"formula": "AgMgScF6", "space_group": "P-31c", "property": "electronic permittivity and Born charges", "method": {"name": "HSE06 perturbation theory, with the ions held, on the structure from r²SCAN", "program": "dft", "known_error": "In our tests of HSE06 on 19 crystals without moments, the electronic permittivity was typically 2% from the measured one, and at worst 35% too low."}, "notes": ["The indices and the reflectance, at normal incidence, hold well below the gap and above the vibrations, and the polarisability is by Clausius and Mossotti's relation. A single permittivity is a mean over directions, and the single index and the reflectance follow from the mean electronic permittivity. The principal indices are listed lowest first, and the birefringence is their spread.", "Tensors have x along a and y in the plane of a and b, and a Born tensor is that of the atom at its site's listed position, with a row for each direction of the field.", "The structure's stability wasn't tested in HSE06.", "The remaining notes are on the crystal's structure and ground state.", "r²SCAN puts Cu's and Ag's filled d levels too high, so such a compound's gap is typically 1 to 2 eV too narrow, and can close."], "values": {"electronic_permittivity": 2.16, "refractive_index": 1.47, "principal_refractive_indices": [1.453, 1.479, 1.479], "birefringence": 0.025, "reflectance_below_the_gap": 0.036, "electronic_polarisability_Å3_per_formula_unit": 8.42, "electronic_permittivity_tensor": [[2.19, 0, 0], [0, 2.19, 0], [0, 0, 2.11]], "born_charges_e": [{"site": "Ag", "mean": 1.36, "tensor": [[1.34, -0.06, 0], [0.06, 1.34, 0], [0, 0, 1.4]]}, {"site": "Mg", "mean": 2.02, "tensor": [[2.17, 0, 0], [0, 2.17, 0], [0, 0, 1.7]]}, {"site": "Sc", "mean": 3.45, "tensor": [[3.62, 0, 0], [0, 3.62, 0], [0, 0, 3.11]]}, {"site": "F", "mean": -1.14, "tensor": [[-1.4, -0.07, 0.34], [-0.02, -0.98, -0.2], [0.36, -0.17, -1.04]]}]}, "structure": {"cell": {"a": 5.403, "c": 9.994}, "sites": [["Ag", "2b", 0, 0, 0], ["Mg", "2c", "1/3", "2/3", 0.25], ["Sc", "2d", "2/3", "1/3", 0.25], ["F", "12i", 0.0044, 0.3758, 0.1436]], "relaxed_in": "r²SCAN", "starting_structure": "a calculated one from the Alexandria database"}, "ground_state": {"method": "r²SCAN", "program": "dft", "energy_above_hull_meV_per_atom": 52, "magnetic_order": "none"}, "run_times": {"this_property": ["HSE06 single point (18 atoms, 12 k-points): 8 s on 16 vCPUs (Intel Xeon).", "HSE06 DFPT permittivity and Born charges with their ground state (18 atoms, 12 k-points, further k-points of its own for the field's response): 97 s on 16 vCPUs (Intel Xeon).", "Together these used 28 vCPU-minutes."]}}